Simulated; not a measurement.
{"formula": "LaTaRu", "space_group": "P4/nmm", "property": "orbital make-up of the electronic states", "method": {"name": "r²SCAN, with Löwdin's projections of the states", "program": "our DFT code", "known_error": "In our tests on 61 crystals, our DFT code and VASP agreed within 0.05 eV on a centre and 1 point on a share nine times in ten, but another choice of orbitals often changes a share by 10 to 60% of itself, and typically moves a centre by 0.1 eV, or by 0.3 for an early metal's d and 0.7 for a metal's p."}, "notes": ["Our DFT code projects the states on free atoms' orbitals, made orthogonal by Löwdin's method, and our own script averages over energy, so counts and shares are approximate.", "A shell's centre is the mean energy of the middle 80% of its filled states, over all its element's atoms, and its marks are the means around their 10% and 90% points. Its count includes its share of the bonds, so a formally empty shell has one too.", "Energies are from the Fermi level, and states are counted down to −12 eV, or −17 for La 5d and Ta 5d. A shell may have gaps between its marks, so its centre is a mean and needn't be a level. Weight in a distant band can pull a mark far out, and the centre too.", "Densities of states are of both spins, and are converged to about 5%, except beside narrow peaks and in dips. Those at the Fermi level are averaged over about 0.1 eV, so beside a steep edge they take in its tail.", "The rest of the states lies in shells that aren't named, such as most elements' outer s, or in no orbital, as between the atoms. Most metals' empty p shells aren't projected on, so their neighbours' counts and shares take in part of that weight.", "The d shell of La is wide enough to take in part of the neighbours' states, so its weight in the filled states and at the Fermi level can be too high.", "The f shell of La is empty in the free atom, so its count is mixed in from other states, and its weight in the filled states and at the Fermi level depends much on the projection.", "These states are calculated without spin–orbit coupling, which would split Ta 5d."], "structure": {"origin_choice": 2, "cell": {"a": 4.516, "c": 6.797}, "sites": [["La", "2c", 0.25, 0.25, 0.3665], ["Ta", "2a", 0.75, 0.25, 0], ["Ru", "2c", 0.25, 0.25, 0.8156]], "relaxed_in": "r²SCAN", "starting_structure": "a calculated one from the Alexandria database"}, "values": {"filled_shells": {"La 5d": {"electrons_per_atom": 2.3, "centre_eV": -1.72, "lower_mark_eV": -3.9, "upper_mark_eV": -0.2}, "La 4f": {"electrons_per_atom": 0.1, "centre_eV": -1.57, "lower_mark_eV": -3.4, "upper_mark_eV": -0.1}, "Ta 5d": {"electrons_per_atom": 3.8, "centre_eV": -2.48, "lower_mark_eV": -4.0, "upper_mark_eV": -0.5}, "Ru 4d": {"electrons_per_atom": 7.3, "centre_eV": -2.61, "lower_mark_eV": -3.8, "upper_mark_eV": -1.3}}, "states_at_the_fermi_level_per_eV_per_atom": 1.14, "mean_states_per_eV_per_atom_in_ranges_from_the_fermi_level": {"−1.5 to 0 eV": 0.79, "−0.3 to 0 eV": 1.11, "0 to 0.3 eV": 0.93, "0 to 1.5 eV": 0.97}, "shares_at_the_fermi_level_percent": {"La 5d": 38, "Ta 5d": 27, "Ru 4d": 14, "La 4f": 4, "the rest": 17}, "states_at_the_fermi_level_per_eV_per_atom_of_its_element": {"La 5d": 1.31, "La 4f": 0.13, "Ta 5d": 0.92, "Ru 4d": 0.5}}, "ground_state": {"method": "r²SCAN", "program": "our DFT code", "energy_above_hull_meV_per_atom": 112, "magnetic_order": "none"}, "notes_on_the_results": {"notes": ["Within 1.5 eV of the Fermi level the density of states, per eV and atom and averaged over about 0.1 eV, is highest (1.44) at +1.35 eV. Within 1.5 eV of the Fermi level it is lowest (0.47) at −1.00 eV."]}, "run_times": {"this_property": ["Our DFT code, r²SCAN single point with density of states (6 atoms, 384 k-points, 2,250-point k-mesh for the density of states): 72 s on 4 vCPUs (Intel Xeon)."]}}